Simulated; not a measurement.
{"formula": "Y2Mg2Cu", "space_group": "Ibam", "property": "Bader charges", "method": {"name": "r²SCAN, with Bader's analysis of the density", "program": "our DFT code", "known_error": "In our tests on over 100 crystals, our DFT code's and VASP's mean charges of an element differed by 0.01 e in the median, and by about 0.3 e at most, in perchlorates, where our DFT code's match a calculation with all the electrons."}, "notes": ["A Bader charge is not an oxidation state: in a salt it's usually smaller, and in an alloy it also counts how the atoms share the space.", "Our own script averages the atoms' charges, and gives any maximum of the density on a bond between two like atoms of a non-metal or metalloid to those atoms.", "Electrons between the atoms, as in an electride, count as an atom's unless the density has a maximum there."], "values": {"mean_charges_e": {"Y": 0.94, "Mg": 0.09, "Cu": -2.06}, "mean_basin_volumes_Å3": {"Y": 24.0, "Mg": 21.4, "Cu": 30.0}}, "structure": {"cell": {"a": 6.431, "b": 13.638, "c": 5.513}, "sites": [["Y", "8j", 0.1738, 0.1734, 0], ["Mg", "8j", 0.1642, 0.423, 0], ["Cu", "4a", 0, 0, 0.25]], "relaxed_in": "r²SCAN", "starting_structure": "a calculated one from the Alexandria database"}, "ground_state": {"method": "r²SCAN", "program": "our DFT code", "energy_above_hull_meV_per_atom": 78, "magnetic_order": "none"}, "run_times": {"this_property": ["Our DFT code, r²SCAN single point with Bader charges (10 atoms, 432 k-points): 35 s on 4 vCPUs (AMD EPYC)."]}}